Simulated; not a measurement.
{"formula": "Sr6NiIr", "space_group": "C2/m", "property": "one free layer's structure and bands, and the energy to peel it off the crystal", "method": {"name": "r²SCAN+rVV10", "program": "dft", "known_error": "In our tests its exfoliation energies lay within the wide scatter of measurements for three crystals and 35% under the one measurement for a fourth, and of gapless layers only graphene has been compared, whose work function it put 0.3 eV too low."}, "notes": ["The layer's values leave out spin–orbit coupling.", "The layer was relaxed with about 14 Å of vacuum between its images, keeping its symmetry, and wasn't tested for distortions or unstable vibrations. Its cell is converged to about 0.3% by its stress, with any steps made between relaxations in fixed cells.", "The space group and the ground state are the bulk crystal's, as are the sizes of the errors in the later notes, though their warnings about the method hold for the layer too."], "caution": "Some of these results are doubtful; see the notes after them.", "values": {"exfoliation_energy_meV_per_Å2": 40.2, "exfoliation_energy_meV_per_atom": 258, "layer_band_gap_eV": 0.0, "layer_states_at_fermi_level_per_eV_per_atom": 0.33, "layer_work_function_eV": 2.49, "layer_magnetic_order": "none", "layer_thickness_between_outermost_nuclei_Å": 3.9, "layer_strain_when_freed_percent": {"least": -2.0, "greatest": 0.9}, "layer_spacing_in_the_crystal_Å": 6.36, "shortest_contact_between_layers_Å": 4.36}, "structure": {"free_layer": {"layer_group_in_its_standard_setting": "cmmm", "cell": {"a": 7.258, "b": 7.258, "gamma": 105.77}, "columns": ["element", "x", "y", "height_Å"], "atoms": [["Sr", 0.2539, 0.2539, -1.951], ["Sr", 0.7461, 0.7461, -1.951], ["Sr", 0.2498, 0.7502, 0.0], ["Sr", 0.7502, 0.2498, 0.0], ["Sr", 0.2539, 0.2539, 1.951], ["Sr", 0.7461, 0.7461, 1.951], ["Ni", 0.0, 0.0, 0.0], ["Ir", 0.5, 0.5, 0.0]], "relaxed_in": "r²SCAN+rVV10"}, "bulk_crystal": {"cell": {"a": 7.331, "b": 12.716, "c": 7.327, "beta": 107.37}, "sites": [["Sr", "4i", 0.2513, 0, 0.7471], ["Sr", "8j", 0.2461, 0.3438, 0.7482], ["Ni", "2a", 0, 0, 0], ["Ir", "2d", 0, 0.5, 0.5]], "relaxed_in": "r²SCAN+rVV10", "starting_structure": "a calculated one from the Alexandria database"}}, "ground_state": {"method": "r²SCAN+rVV10", "program": "dft", "energy_above_hull_meV_per_atom": 89, "magnetic_order": "ferromagnetic", "kind_of_order_is_decided_in_this_method": false}, "notes_on_the_results": {"notes": ["Those differ slightly, which adds to the error of any difference between the runs, and can by itself fail a check.", "The crystal's moments died in the free layer, and its values are without them. A run can lose moments even where they would lower its energy, so the layer may still be magnetic.", "The shortest contact between the crystal's layers is Sr–Sr, which may be partly a chemical bond, unlike those in the van der Waals crystals of our tests.", "The remaining notes are on the crystal's structure and ground state.", "The magnetic order is undecided, since no order with opposed spins was tried. DFT often gives a metal weak moments that the real one lacks, so this one's may not be real."]}, "run_times": {"this_property": ["r²SCAN+rVV10 single point, 3 runs (8 atoms, 704 k-points, spin-polarised): 2.5 to 3.2 min each on 16 vCPUs (AMD EPYC), summing to 8.4 min.", "r²SCAN+rVV10 single point, 4 runs (8 atoms, 64 k-points, spin-polarised, cell with vacuum): 88 s to 2.0 min each on 16 vCPUs (AMD EPYC), summing to 7.0 min.", "r²SCAN+rVV10 single point (8 atoms, 64 k-points, cell with vacuum): 69 s on 4 vCPUs (AMD EPYC).", "r²SCAN+rVV10 relaxation in a fixed cell, 2 runs (8 atoms, 64 k-points, cell with vacuum): 12 s (3 steps) and 16 s (4 steps) on 16 vCPUs (AMD EPYC).", "r²SCAN+rVV10 relaxation in a fixed cell, 2 runs (8 atoms, 64 k-points, cell with vacuum): 61 s (3 steps) and 68 s (4 steps) on 16 vCPUs (AMD EPYC).", "r²SCAN+rVV10 single point with band energies (8 atoms, 64 k-points, bands at 70 k-points, cell with vacuum): 37 s on 16 vCPUs (AMD EPYC).", "Together these used 5.0 vCPU-hours."]}}